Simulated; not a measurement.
{"formula": "TiTa2", "space_group": "P4_2/mnm", "property": "Bader charges", "method": {"name": "r²SCAN, with Bader's analysis of the density", "program": "our DFT code", "known_error": "In our tests on over 100 crystals, our DFT code's and VASP's mean charges of an element differed by 0.01 e in the median, and by about 0.3 e at most, in perchlorates, where our DFT code's match a calculation with all the electrons."}, "notes": ["Sites are numbered by element in the order of the structure's list, and are given only where an element's atoms differ by 0.05 e or more.", "A Bader charge is not an oxidation state: in a salt it's usually smaller, and in an alloy it also counts how the atoms share the space.", "Our own script averages the atoms' charges, and gives any maximum of the density on a bond between two like atoms of a non-metal or metalloid to those atoms.", "Electrons between the atoms, as in an electride, count as an atom's unless the density has a maximum there.", "The values leave out spin–orbit coupling."], "values": {"mean_charges_e": {"Ti": 0.83, "Ta": -0.41}, "charges_of_unlike_sites_e": {"Ti1": 0.66, "Ti2": 0.87, "Ta1": -0.34, "Ta2": -0.41, "Ta3": -0.45}, "mean_basin_volumes_Å3": {"Ti": 11.8, "Ta": 20.7}}, "structure": {"cell": {"a": 10.139, "c": 5.173}, "sites": [["Ti", "2a", 0, 0, 0], ["Ti", "8i", 0.0683, 0.7393, 0], ["Ta", "4f", 0.3954, 0.3954, 0], ["Ta", "8i", 0.1276, 0.4646, 0], ["Ta", "8j", 0.1792, 0.1792, 0.2513]], "relaxed_in": "r²SCAN", "starting_structure": "a calculated one from the Open Quantum Materials Database"}, "ground_state": {"method": "r²SCAN", "program": "our DFT code", "energy_above_hull_meV_per_atom": 49, "magnetic_order": "none"}, "run_times": {"this_property": ["Our DFT code, r²SCAN single point with Bader charges (30 atoms, 160 k-points): 69 s on 16 vCPUs (Intel Xeon)."]}}